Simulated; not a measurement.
{"formula": "Sr3MgTc2O9", "space_group": "P-3m1", "property": "effective masses", "method": {"name": "r²SCAN without spin–orbit coupling or phonons, as the bare bands' conductivity masses, averaged over each edge's carriers at 300 K", "program": "The DFT code and BoltzTraP2 26.3.1", "known_error": "Our tests don't cover masses that fail their checks, or that are from a gap under 0.1 eV."}, "notes": ["The remaining notes are on the crystal's structure and ground state.", "r²SCAN can choose the wrong magnetic order, or give one to a crystal that really has none."], "caution": "Some of these results are doubtful; see the notes after them.", "values": {"electron_mass_mₑ": null, "hole_mass_mₑ": null}, "structure": {"cell": {"a": 5.57, "c": 6.835}, "sites": [["Sr", "1a", 0, 0, 0], ["Sr", "2d", "1/3", "2/3", 0.3424], ["Mg", "1b", 0, 0, 0.5], ["Tc", "2d", "1/3", "2/3", 0.8306], ["O", "3e", 0.5, 0, 0], ["O", "6i", 0.171, 0.829, 0.6733]], "relaxed_in": "r²SCAN", "starting_structure": "a calculated one from the Alexandria database"}, "ground_state": {"method": "r²SCAN", "program": "dft", "energy_above_hull_meV_per_atom": 0, "magnetic_order": "antiferromagnetic", "kind_of_order_is_decided_in_this_method": false}, "notes_on_the_results": {"notes": ["Carrier masses, by BoltzTraP2 on the DFT code's bands in r²SCAN without spin–orbit coupling, whose gap is 0.07 eV. They are averaged over the carriers in all of a band edge's valleys at 300 K, with one relaxation time, and over magnetic domains. The figures in these notes are only a guide, and aren't given as values.", "Electrons: 1.68 mₑ in the ab plane and 0.86 along c, with a harmonic mean of 1.27. Their density-of-states mass, with all bands and valleys, is 4.56 mₑ. At the edge's own wavevector, the next band of its spin lies 0.23 eV higher. Among the states within 0.1 eV of the edge, that vertical distance falls to zero.", "Holes: 1.81 mₑ in the ab plane and 8.61 along c, with a harmonic mean of 2.45. Their density-of-states mass, with all bands and valleys, is 7.70 mₑ. At the edge's own wavevector, the next band of its spin lies 0.06 eV lower. Among the states within 0.1 eV of the edge, that vertical distance falls to about 0.01 eV.", "The magnetic cell is twice as large as the crystal's primitive cell. That folds the bands, so the next band can be the same one, brought from another wavevector.", "With a gap under 0.1 eV the masses are unsure, since a slight error in the levels could close it, or change a light mass greatly.", "The remaining notes are on the crystal's structure and ground state.", "The magnetic order is in doubt, since the runs that ranked the orders may have filled the orbitals differently.", "In its magnetic order, a distortion strains the crystal by up to 1.7% and shifts atoms by up to 0.02 Å, which is averaged out in the structure that is given.", "Without a U, the gap in r²SCAN of a compound with moments on an open d shell can be several times too narrow."]}, "run_times": {"this_property": ["r²SCAN single point with band energies, 7 runs (30 atoms, 432 k-points, spin-polarised): from 67 s (bands at 40 k-points) to 3.9 min (bands at 320 k-points) on 16 vCPUs, summing to 17 min.", "BoltzTraP2, band interpolation and Boltzmann transport (30 atoms, 12 bands, 814 irreducible k-points): 25 s on 4 vCPUs (AMD EPYC).", "Together these used 4.6 vCPU-hours."]}}